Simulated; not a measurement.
{"formula": "La2ZrRh4Sb3", "space_group": "P-4m2", "property": "plasma frequency and Fermi velocity", "method": {"name": "r²SCAN", "program": "The DFT code and BoltzTraP2 26.3.1", "known_error": "In our tests on 28 metals, its plasma frequencies missed the measured ones by 13% in the median and were mostly too high, most of all in the magnets Fe and FeSn, at 1.7 and 2.6 times the measured."}, "notes": ["BoltzTraP2 interpolated the bands from 330 irreducible k-points. The sums over the Fermi surface are at 300 K, without spin–orbit coupling. The plasma frequency is Drude's, unscreened. All electrons are taken to have one mean free path λ, which isn't calculated. Correlations that make electrons heavier are left out.", "These are the figures of the magnetic order that is given, and can change much with that order."], "caution": "The crystal's structure or ground state is in some doubt; see the notes after the results.", "structure": {"cell": {"a": 4.418, "c": 11.117}, "sites": [["La", "2g", 0, 0.5, 0.2613], ["Zr", "1a", 0, 0, 0], ["Rh", "1c", 0.5, 0.5, 0.5], ["Rh", "1d", 0, 0, 0.5], ["Rh", "2g", 0, 0.5, 0.8648], ["Sb", "1b", 0.5, 0.5, 0], ["Sb", "2g", 0, 0.5, 0.6313]], "relaxed_in": "r²SCAN", "starting_structure": "a calculated one from the Alexandria database"}, "values": {"plasma_frequency_eV": 2.05, "rms_fermi_velocity_1e5_m_per_s": 2.13, "resistivity_times_mean_free_path_1e-16_ohm_m2": 28.1, "lowest_plasma_frequency_eV": 1.45, "highest_plasma_frequency_eV": 2.29, "resistivity_times_mean_free_path_along_best_axis_1e-16_ohm_m2": 22.4, "resistivity_times_mean_free_path_along_worst_axis_1e-16_ohm_m2": 57.2}, "ground_state": {"method": "r²SCAN", "program": "dft", "energy_above_hull_meV_per_atom": 81, "magnetic_order": "antiferromagnetic", "kind_of_order_is_decided_in_this_method": false}, "notes_on_the_results": {"notes": ["The plasma frequency is 2.29 eV in the ab plane and 1.45 along c, with a root mean square of 2.05. On their own k-mesh, these sums have 0.77 states per eV and atom at the Fermi level.", "The resistivity times λ is 22.4 × 10⁻¹⁶ Ω m² in the ab plane and 57.2 along c, with a harmonic mean of 28.1.", "The remaining notes are on the crystal's structure and ground state.", "The magnetic order is undecided, since the lowest states are too close to rank with confidence. DFT often gives a metal weak moments that the real one lacks, so this one's may not be real."]}, "run_times": {"this_property": ["r²SCAN single point with band energies, 7 runs (20 atoms, 256 k-points, spin-polarised): from 86 s (bands at 40 k-points) to 14 min (bands at 320 k-points) on 16 vCPUs, summing to 33 min.", "BoltzTraP2, band interpolation and Boltzmann transport, 4 runs (20 atoms, 26 bands): from 4 s (40 irreducible k-points) to 10 s (330 irreducible k-points) on 4 vCPUs (AMD EPYC), summing to 26 s.", "Together these used 8.9 vCPU-hours."]}}